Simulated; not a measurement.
{"formula": "ScVO2(SeO3)2", "space_group": "P2_1/c", "property": "band gap under pressure", "method": {"name": "r²SCAN, from cells of slightly less and more volume with the shape and atoms relaxed, at 0 K", "program": "dft", "known_error": "In our tests of r²SCAN on nine mostly stiff crystals without moments, the gap's dE/d ln V was on average 1.0 eV from the measured one and its dE/dP 7 meV per GPa, though a soft crystal's error per GPa can be many times that."}, "notes": ["The remaining notes are on the crystal's structure and ground state.", "A real form can lie above another if it is made at high pressure or temperature. DFT can also misrank two forms, as r²SCAN puts rutile above anatase, and hcp Co above bcc.", "In our tests on thirteen oxides of pentavalent V, the gap in r²SCAN was from 13% narrower than the measured one to 30% wider, and more often wider."], "caution": "The crystal's structure or ground state is in some doubt; see the notes after the results.", "values": {"gap_slope_with_pressure_meV_per_GPa": -41.2, "gap_slope_with_log_volume_eV": 1.57, "least_direct_gap_slope_with_log_volume_eV": 1.53, "hydrostatic_bulk_modulus_GPa": 38.2}, "structure": {"cell": {"a": 6.621, "b": 15.919, "c": 6.683, "beta": 92.87}, "sites": [["Sc", "4e", 0.0584, 0.1983, 0.3555], ["V", "4e", 0.3314, 0.0166, 0.3152], ["Se", "4e", 0.0417, 0.1049, 0.851], ["Se", "4e", 0.4338, 0.684, 0.9731], ["O", "4e", 0.0247, 0.1766, 0.0361], ["O", "4e", 0.07, 0.1818, 0.6776], ["O", "4e", 0.1205, 0.0688, 0.3676], ["O", "4e", 0.2088, 0.5809, 0.6926], ["O", "4e", 0.2511, 0.6836, 0.1374], ["O", "4e", 0.37, 0.2177, 0.3828], ["O", "4e", 0.4242, 0.0618, 0.1301], ["O", "4e", 0.4956, 0.5723, 0.9694]], "relaxed_in": "r²SCAN", "starting_structure": "a measured one from the Crystallography Open Database"}, "ground_state": {"method": "r²SCAN", "program": "dft", "energy_above_hull_meV_per_atom": 7, "band_gap_eV": 2.78, "magnetic_order": "none"}, "notes_on_the_results": {"notes": ["With 2% less and more volume (steps of 0.02 in ln V), and the shape and atoms relaxed, the pressure changes by +0.80 and −0.73 GPa, which is a bulk modulus of 38.2 GPa. Each 1% of volume changes a by 0.19%, b by 0.57% and c by 0.26%, and the angles too.", "The r²SCAN gap changes by −33 meV when squeezed and by +30 meV when stretched, so dE/d ln V is 1.57 eV and dE/dP is −41.2 meV per GPa.", "The least direct gap changes by −32 meV when squeezed and by +29 meV when stretched, so its dE/d ln V is 1.53 eV and its dE/dP is −40.1 meV per GPa.", "The remaining notes are on the crystal's structure and ground state.", "The crystal lies 7 meV per atom above another structure of this formula, a measured one (COD 4336278) in space group P2_1/c too but with its atoms arranged differently."]}, "run_times": {"this_property": ["r²SCAN relaxation in a fixed cell, 9 runs (48 atoms, 60 k-points): from 50 s (4 steps) to 1.9 min (7 steps) on 16 vCPUs (AMD EPYC), summing to 11 min.", "r²SCAN single point with band energies, 3 runs (48 atoms, 16 k-points, bands at 49 k-points): 29 to 35 s each on 16 vCPUs (AMD EPYC), summing to 95 s.", "Together these used 3.4 vCPU-hours."]}}